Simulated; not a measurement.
{"formula": "MnPaPu2O8", "space_group": "P-1", "property": "effective masses", "method": {"name": "r²SCAN without spin–orbit coupling or phonons, as the bare bands' conductivity masses, averaged over each edge's carriers at 300 K", "program": "The DFT code and BoltzTraP2 26.3.1"}, "notes": ["A carrier's mass is the harmonic mean over directions.", "The distance to the next band is the least at one k-point, among the states within 0.1 eV of the edge.", "A density-of-states mass is that of one band with both spins which would hold as many carriers.", "The moments are held in their order, which a real crystal may have lost at 300 K. Another order, even of nearly the same energy, can halve or double a heavy mass.", "Values are capped at 50 mₑ. A heavier mass is only rough, and the interpolation's noise can make it far too light.", "In reality an actinide's 5f bands are much changed by spin–orbit coupling and by correlation, which are left out, so the figures for any edge that is made of them are only a rough guide.", "Coordinates of k are in the reciprocal axes of the conventional cell.", "The remaining notes are on the crystal's structure and ground state.", "Few compounds of Pa have been made, so a missing competing phase is likelier than usual.", "A partly filled 5f shell has several states in r²SCAN, and a calculation can end in one that is up to 0.1 eV per atom above the lowest, with another gap and another ranking of the magnetic orders. An order of the 5f electrons can distort a crystal far more here than it really does: in our tests it strained a cubic one by 3.5%.", "r²SCAN puts the filled 5f levels of plutonium too high and the empty ones too low, so the real gap may be much wider than r²SCAN's, as it was by 1.5 to 2 eV in our tests of three dioxides.", "r²SCAN can choose the wrong magnetic order, or give one to a crystal that really has none."], "caution": "Some of these results are doubtful; see the notes after them.", "values": {"electron_mass_mₑ": 12, "electron_masses_by_direction_mₑ": {"at 5° from b": 5.1, "at 12° from [10−1]": 23, "at 24° from a": "over 50"}, "electron_density_of_states_mass_mₑ": 8.6, "effective_density_of_conduction_states_at_300_K_per_cm3": 6.3e+20, "conduction_bottom_at": "near k = (−0.25, 0.06, 0.15)", "distance_to_the_next_conduction_band_of_its_spin_eV": 0.02, "distance_to_the_conduction_bottom_of_the_other_spin_eV": 0.93, "hole_mass_mₑ": 4.2, "hole_masses_by_direction_mₑ": {"at 15° from [01−1]": 2.5, "at 17° from [011]": 5.1, "at 5° from a": 8.7}, "hole_density_of_states_mass_mₑ": 2.4, "effective_density_of_valence_states_at_300_K_per_cm3": 9.3e+19, "valence_top_at": "zone-boundary point k = (0.5, 0, 0)", "distance_to_the_next_valence_band_of_its_spin_eV": 0.05, "distance_to_the_valence_top_of_the_other_spin_eV": 1.37}, "structure": {"cell": {"a": 5.294, "b": 7.609, "c": 7.645, "alpha": 89.88, "beta": 85.95, "gamma": 84.09}, "sites": [["Mn", "2i", 0.0136, 0.4988, 0.272], ["Pa", "2i", 0.0016, 0.9975, 0.7531], ["Pu", "2i", 0.4682, 0.2647, 0.0011], ["Pu", "2i", 0.4754, 0.2603, 0.5], ["O", "2i", 0.1877, 0.2822, 0.7597], ["O", "2i", 0.1891, 0.2626, 0.27], ["O", "2i", 0.2383, 0.5291, 0.5232], ["O", "2i", 0.2395, 0.0187, 0.9989], ["O", "2i", 0.2437, 0.0134, 0.5152], ["O", "2i", 0.2514, 0.525, 0.071], ["O", "2i", 0.3016, 0.774, 0.7639], ["O", "2i", 0.3112, 0.801, 0.2581]], "relaxed_in": "r²SCAN", "starting_structure": "a calculated one from the Alexandria database"}, "ground_state": {"method": "r²SCAN", "program": "dft", "energy_above_hull_meV_per_atom": 64, "magnetic_order": "ferromagnetic"}, "notes_on_the_results": {"notes": ["Electrons, whose edge lies at a point near k = (−0.25, 0.06, 0.15): 5.08 mₑ at 5° from b, 22.7 at 12° from [10−1] and 65 at 24° from a, with a harmonic mean of 11.7. Their density-of-states mass, that of one band with both spins which would hold as many carriers as all their valleys do, is 8.57 mₑ. At the edge's own wavevector, the next band of its spin lies 0.12 eV higher. Among the states within 0.1 eV of the edge, that vertical distance falls to about 0.02 eV. The other spin's edge lies about 0.93 eV higher.", "HSE06 puts the conduction bottom at zone-boundary point k = (0.5, 0, 0), so the electrons' masses may differ from these.", "The gap of these bands, 1.02 eV, is well under HSE06's, 2.72, so their edges may be other states than the real ones, or have other shapes.", "The remaining notes are on the crystal's structure and ground state.", "The crystal's relaxation began in space group Cmmm with 12 atoms in the primitive cell, and didn't keep that symmetry.", "The ground state's moments on plutonium are the spins alone, without the orbital moments that spin–orbit coupling brings. The real moments on plutonium, and their order, may be quite different, or they may vanish."], "on_the_method": {"known_error": "We have no test on magnets or on bands as narrow as its electrons' and holes', whose masses depend strongly on the functional, and whose real carriers often hop as small polarons."}}, "run_times": {"this_property": ["r²SCAN single point with band energies, 8 runs (24 atoms, 126 k-points, spin-polarised): from 20 min to 37 min (both of those: bands at 160 k-points) on 16 vCPUs (Intel Xeon), summing to 3.9 h.", "BoltzTraP2, band interpolation and Boltzmann transport (24 atoms, 15 bands, 371 irreducible k-points): 10 s on 4 vCPUs (AMD EPYC).", "Together these used 63 vCPU-hours."]}}